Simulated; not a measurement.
{"formula": "BaOs2O6", "space_group": "P-31m", "property": "Bader charges", "method": {"name": "r²SCAN, with Bader's analysis of the density", "program": "our DFT code", "known_error": "In our tests on over 100 crystals, our DFT code's and VASP's mean charges of an element differed by 0.01 e in the median, and by about 0.3 e at most, in perchlorates, where our DFT code's match a calculation with all the electrons."}, "notes": ["A Bader charge is not an oxidation state: in a salt it's usually smaller, and in an alloy it also counts how the atoms share the space.", "Our own script averages the atoms' charges, and gives any maximum of the density on a bond between two like atoms of a non-metal or metalloid to those atoms.", "The values leave out spin–orbit coupling.", "The remaining notes are on the crystal's structure and ground state.", "The magnetic orders were compared without spin–orbit coupling, which is strong on Os, and can change which is lowest.", "r²SCAN can choose the wrong magnetic order, or give one to a crystal that really has none."], "caution": "The crystal's structure or ground state is in some doubt; see the notes after the results.", "structure": {"cell": {"a": 5.313, "c": 5.614}, "sites": [["Ba", "1a", 0, 0, 0], ["Os", "2d", "1/3", "2/3", 0.5], ["O", "6k", 0.3828, 0, 0.3134]], "relaxed_in": "r²SCAN", "starting_structure": "a calculated one, made by putting other elements into a structure from the Materials Project or the Crystallography Open Database and relaxing it with the learned potential PET-OMat"}, "values": {"mean_charges_e": {"Ba": 1.71, "Os": 2.32, "O": -1.06}, "mean_basin_volumes_Å3": {"Ba": 25.9, "Os": 11.2, "O": 14.8}}, "ground_state": {"method": "r²SCAN", "program": "our DFT code", "energy_above_hull_meV_per_atom": 36, "magnetic_order": "antiferromagnetic"}, "notes_on_the_results": {"notes": ["The remaining notes are on the crystal's structure and ground state.", "The crystal lies 36 meV per atom above another structure of this formula, one built by analogy with a form of KOs₂O₆, in space group P-1.", "Without a U, the gap in r²SCAN of a compound with moments on an open d shell can be several times too narrow."]}, "run_times": {"this_property": ["Our DFT code, r²SCAN single point with Bader charges (9 atoms, 300 k-points, spin-polarised): 23 s on 16 vCPUs (AMD EPYC)."]}}